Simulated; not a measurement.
{"formula": "CrOCl", "space_group": "Pmmn", "property": "the band gap in the modified Becke–Johnson potential, a semilocal stand-in for a hybrid", "method": {"name": "the mBJ potential, starting from the crystal as relaxed in r²SCAN+U+rVV10 (U = 1 eV on Cr)", "program": "VASP 6.6.1", "run_in": "mBJ", "in_general": "Tran and Blaha's potential (2009) is made for gaps. It is self-consistent on the ground state's structure and magnetic order, without spin–orbit coupling. In our tests against measured gaps, it erred by 0.2 eV without bias for 29 common s–p semiconductors, where r²SCAN was 0.55 too low. mBJ averaged 0.7 too low for wide-gap insulators, 0.4 for empty d shells and 1.3 for copper(I). Open d shells can be far off. VASP gives the potential and its levels, and our own scripts find the band edges.", "caveats": ["The authors of mBJ fitted its two parameters to the measured band gaps of 23 solids, and this crystal may have been among them."]}, "structure": {"origin_choice": 2, "cell": {"a": 3.19, "b": 3.858, "c": 7.706}, "sites": [["Cr", "2a", 0.25, 0.25, 0.1091], ["O", "2b", 0.25, 0.75, 0.0538], ["Cl", "2b", 0.25, 0.75, 0.6713]], "relaxed_in": "r²SCAN+U+rVV10 (U = 1 eV on Cr)", "starting_structure": "a calculated one from the Materials Project"}, "values": {"band_gap_in_mBJ_in_eV": 2.86, "excess_of_the_least_direct_gap_over_the_band_gap_in_mBJ_in_eV": 0.59}, "notes_on_the_results": {"notes": ["Band gap in mBJ, by VASP, on the structure and in the magnetic order that r²SCAN+U+rVV10 gave: 2.86 eV, from the top of the valence bands at the zone-boundary point k = (0, 0, 0.5) in the majority spin to the bottom of the conduction bands at a point near k = (0, 0.36, 0) in the other. The least direct gap within one spin is 3.45 eV, at the zone-boundary point k = (0, 0, 0.5). Here k is in the reciprocal axes of the conventional cell.", "The potential's strength c, which follows from the cell's mean of |∇ρ|/ρ, is 1.39. Becke and Johnson's own potential has c = 1.", "Band gap in r²SCAN+U+rVV10 itself, by our DFT code in the ground state: 1.87 eV, indirect, from the zone-boundary point k = (0, 0, 0.5) to a point near k = (0.3, 0, 0.5).", "Moments within atomic spheres in mBJ: Cr 2.41 μB (r²SCAN+U+rVV10 has 2.46)."]}, "run_times": {"this_calculation": ["VASP, mBJ ground state and band-edge search, including its r²SCAN start (6 atoms, 100 k-points, spin-polarised): 5.4 min on 16 vCPUs (AMD EPYC)."]}}